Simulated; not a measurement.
{"formula": "B18H16S2", "space_group": "P2_1/c", "property": "effective masses", "method": {"name": "r²SCAN+rVV10 without spin–orbit coupling or phonons, as the bare bands' conductivity masses, averaged over each edge's carriers at 300 K", "program": "The DFT code and BoltzTraP2 26.3.1"}, "notes": ["A carrier's mass is the harmonic mean over directions.", "The distance to the next band is the least at one k-point, among the states within 0.1 eV of the edge.", "Coordinates of k are in the reciprocal axes of the conventional cell.", "The remaining notes are on the crystal's structure and ground state.", "In a crystal of molecules, the gap in r²SCAN+rVV10 was typically 35 to 45% narrower than by G₀W₀ in our tests."], "structure": {"cell": {"a": 6.294, "b": 9.626, "c": 13.175, "beta": 113.15}, "sites": [["B", "4e", 0.0517, 0.241, 0.4661], ["B", "4e", 0.0666, 0.5755, 0.5259], ["B", "4e", 0.0701, 0.6491, 0.6505], ["B", "4e", 0.1739, 0.6714, 0.1518], ["B", "4e", 0.2203, 0.6586, 0.0274], ["B", "4e", 0.3388, 0.6606, 0.5198], ["B", "4e", 0.3364, 0.5822, 0.6409], ["B", "4e", 0.3396, 0.7015, 0.7371], ["B", "4e", 0.4402, 0.7381, 0.1423], ["H", "4e", 0.0577, 0.0993, 0.8126], ["H", "4e", 0.1341, 0.5671, 0.1895], ["H", "4e", 0.2441, 0.2004, 0.4997], ["H", "4e", 0.2447, 0.5527, 0.9878], ["H", "4e", 0.3709, 0.1902, 0.3283], ["H", "4e", 0.436, 0.0247, 0.1697], ["H", "4e", 0.4567, 0.6222, 0.4744], ["H", "4e", 0.4309, 0.6964, 0.8344], ["S", "4e", 0.0382, 0.7873, 0.9146]], "relaxed_in": "r²SCAN+rVV10", "starting_structure": "a measured one from the Crystallography Open Database"}, "values": {"electron_mass_mₑ": 5.4, "electron_masses_by_direction_mₑ": {"at 12° from a": 3.0, "at 12° from the normal to the ab plane": 7.0, "along b": 12}, "electron_density_of_states_mass_mₑ": 9.1, "effective_density_of_conduction_states_at_300_K_per_cm3": 6.9e+20, "conduction_bottom_at": "near k = (0.48, 0.33, −0.29)", "distance_to_the_next_conduction_band_eV": 0.0, "hole_mass_mₑ": 8.8, "hole_masses_by_direction_mₑ": {"at 29° from the normal to the bc plane": 5.6, "along b": 9.1, "at 9° from [10−1]": 20}, "hole_density_of_states_mass_mₑ": 10, "effective_density_of_valence_states_at_300_K_per_cm3": 7.9e+20, "valence_top_at": "Γ", "distance_to_the_next_valence_band_eV": 0.0}, "ground_state": {"method": "r²SCAN+rVV10", "program": "dft", "energy_above_hull_meV_per_atom": 75, "magnetic_order": "none"}, "notes_on_the_results": {"notes": ["The remaining notes are on the crystal's structure and ground state.", "Its volume ends 6% smaller than in the measured structure from which it began. The calculation leaves out thermal and zero-point expansion."], "on_the_method": {"known_error": "We have no test on crystals of molecules or on bands as narrow as its electrons' and holes', whose masses depend strongly on the functional, and whose real carriers often hop as small polarons."}}, "run_times": {"this_property": ["r²SCAN+rVV10 single point with band energies, 6 runs (72 atoms, 16 k-points): from 7 s (bands at 2 k-points) to 57 s (bands at 320 k-points) on 16 vCPUs (AMD EPYC), summing to 3.6 min.", "BoltzTraP2, band interpolation and Boltzmann transport (72 atoms, 16 bands, 424 irreducible k-points): 6 s on 4 vCPUs (Intel Xeon).", "Together these used 58 vCPU-minutes."]}}